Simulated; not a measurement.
{"material": "amorphous Si₀.₇Al₀.₃O₁.₈₅ on GaN", "family": "amorphous insulators on GaN and silicon carbide", "design": {"channel": "GaN", "host": "Si", "guest": "Al", "share": 0.3, "nitrogen": 0}, "what": "one cell of amorphous Si₀.₇Al₀.₃O₁.₈₅", "formula": "Al12O74Si28", "method": "Quenched from the melt with the learned potential PET-MAD, which also gave the vibrations, and relaxed with its cell in r²SCAN (our DFT code). The gap with vibrations is from one snapshot, so its difference from the gap at rest is noisy. A gap is at Γ. It passes over one filled level for every 20 anions, and up to as many empty ones that are spread over fewer than ten atoms. The optical permittivity is from r²SCAN in VASP.", "check_against_measurements": {"summary": "Barriers for holes were compared with 18 photoemission values from three groups, mostly of simple oxides on GaN. A change of insulator within one group's values was 0.63 eV off, against 1.03 eV for predicting no change, but among the metal oxides alone it was hardly better than predicting no change. Barriers for electrons failed the same check (1.6 eV off, no better than no change), and oxynitrides, the interface's own dipole and the other properties are unchecked.", "properties": {"barrier for holes": {"bar": "missed, with an error in a change of 0.63 eV, where 0.5 was allowed and predicting no change gives 1.03", "least_change_taken_as_resolved": "0.65 eV"}}, "failed": {"barrier for electrons": "an error in a change of 1.63 eV, against a bar of 0.50 and 1.60 for predicting no change"}}, "caveats": ["The hybrid's gaps of these glasses can miss those of real films by about 2 eV either way. Silica's is 9.9 eV against a measured 8.9 (Afanas'ev and Stesmans, 2000), and MgO's barriers on GaN are 2.3 eV for holes and 0.1 for electrons, against a measured 1.2 and 2.8 (Supardan and colleagues, 2019)."], "caution": "Some of these results are doubtful; see the notes after them.", "quench_ps": 14.1, "partly_crystallised": false, "density_g_cm3": 2.231, "optical_permittivity_zz": 2.177, "gap_ev": {"r2scan": 5.286, "hse06": 6.396, "dielectric_dependent_pbe0": 9.326, "dielectric_dependent_pbe0_with_vibrations": 8.887}, "cations": {"Al": {"anions_around": 4.0, "median_bond_angstrom": 1.747}, "Si": {"anions_around": 4.0, "median_bond_angstrom": 1.618}}, "largest_force_left_ev_angstrom": 0.037, "structure_from_learned_potential": {"lattice_angstrom": [[11.958, 0.0, 0.0], [0.0, 11.958, 0.0], [0.0, 0.0, 11.958]], "sites_fractional": [["O", 0.9419, 0.7228, 0.2503], ["Al", 0.997, 0.0102, 0.9525], ["O", 0.4081, 0.1508, 0.9347], ["O", 0.7396, 0.1033, 0.128], ["Si", 0.7072, 0.3162, 0.9662], ["O", 0.8457, 0.8482, 0.4087], ["Si", 0.5741, 0.9371, 0.8102], ["O", 0.4927, 0.7778, 0.1434], ["Si", 0.3298, 0.4714, 0.0458], ["O", 0.7057, 0.3622, 0.8366], ["O", 0.823, 0.7202, 0.904], ["Si", 0.6864, 0.5035, 0.3524], ["O", 0.1999, 0.1261, 0.6375], ["Si", 0.3574, 0.9902, 0.4082], ["O", 0.8536, 0.0746, 0.6688], ["O", 0.4596, 0.0047, 0.4909], ["Si", 0.7361, 0.6966, 0.0019], ["Si", 0.2069, 0.0308, 0.0883], ["O", 0.2798, 0.9968, 0.8321], ["Si", 0.166, 0.6656, 0.633], ["O", 0.5192, 0.283, 0.4591], ["O", 0.9581, 0.1039, 0.057], ["O", 0.2451, 0.9469, 0.4679], ["O", 0.5915, 0.5162, 0.2496], ["O", 0.1507, 0.8002, 0.6047], ["Si", 0.5741, 0.9809, 0.561], ["O", 0.8968, 0.852, 0.7296], ["O", 0.8187, 0.5777, 0.6083], ["Si", 0.824, 0.8463, 0.8426], ["O", 0.5968, 0.0678, 0.8384], ["O", 0.6297, 0.6223, 0.7293], ["Si", 0.5513, 0.605, 0.8359], ["O", 0.3318, 0.346, 0.9983], ["O", 0.6248, 0.6208, 0.9608], ["O", 0.3978, 0.3509, 0.277], ["O", 0.1944, 0.2636, 0.255], ["O", 0.606, 0.4147, 0.6506], ["Al", 0.1863, 0.0957, 0.7805], ["Si", 0.1288, 0.8886, 0.5077], ["O", 0.5992, 0.2351, 0.9784], ["O", 0.214, 0.2215, 0.8491], ["Si", 0.2942, 0.2239, 0.9542], ["Si", 0.9325, 0.3188, 0.5148], ["O", 0.2255, 0.4339, 0.3916], ["Al", 0.4645, 0.2286, 0.342], ["Al", 0.7649, 0.1562, 0.6007], ["Si", 0.5282, 0.174, 0.8823], ["O", 0.0614, 0.8419, 0.4018], ["O", 0.92, 0.473, 0.2219], ["O", 0.6394, 0.0968, 0.5713], ["O", 0.69, 0.4102, 0.0576], ["Al", 0.6821, 0.5467, 0.6177], ["O", 0.6218, 0.5099, 0.4747], ["O", 0.6969, 0.8137, 0.0576], ["Si", 0.2037, 0.1416, 0.3099], ["Al", 0.5186, 0.4049, 0.5283], ["O", 0.3298, 0.9585, 0.0605], ["O", 0.7602, 0.6153, 0.1093], ["O", 0.878, 0.9327, 0.9287], ["Al", 0.4439, 0.4997, 0.249], ["Al", 0.303, 0.6663, 0.8671], ["O", 0.9462, 0.3109, 0.3808], ["Si", 0.9454, 0.5746, 0.5665], ["Si", 0.3368, 0.9102, 0.9138], ["O", 0.5376, 0.928, 0.6799], ["O", 0.3822, 0.5757, 0.3538], ["O", 0.5155, 0.2608, 0.7767], ["O", 0.3905, 0.4674, 0.5441], ["O", 0.2807, 0.5608, 0.9653], ["O", 0.5164, 0.4724, 0.8464], ["O", 0.0472, 0.0388, 0.8081], ["O", 0.1877, 0.0396, 0.2236], ["Si", 0.1015, 0.1272, 0.5497], ["Al", 0.6167, 0.5255, 0.0929], ["O", 0.276, 0.7949, 0.9273], ["O", 0.9601, 0.6568, 0.4592], ["O", 0.0415, 0.6151, 0.6521], ["O", 0.1191, 0.9634, 0.0187], ["O", 0.2626, 0.4664, 0.1693], ["Si", 0.9505, 0.7644, 0.3776], ["O", 0.6697, 0.8078, 0.281], ["Al", 0.8609, 0.6052, 0.2259], ["Al", 0.4221, 0.9045, 0.1639], ["O", 0.2336, 0.1582, 0.0564], ["Si", 0.3068, 0.5271, 0.4574], ["O", 0.5706, 0.966, 0.1609], ["Si", 0.8738, 0.3604, 0.2776], ["O", 0.7467, 0.3847, 0.3289], ["O", 0.6453, 0.8878, 0.4905], ["O", 0.7693, 0.6045, 0.3405], ["O", 0.4455, 0.6796, 0.8407], ["Si", 0.8519, 0.1741, 0.0904], ["O", 0.2373, 0.6469, 0.7412], ["O", 0.3371, 0.1274, 0.3602], ["Si", 0.2591, 0.3793, 0.2738], ["O", 0.8201, 0.2474, 0.9806], ["O", 0.4574, 0.5067, 0.0982], ["O", 0.1255, 0.1298, 0.4164], ["O", 0.8074, 0.2855, 0.5554], ["Si", 0.7215, 0.8881, 0.3789], ["O", 0.0144, 0.2256, 0.5718], ["O", 0.7126, 0.0142, 0.3251], ["Al", 0.9558, 0.9827, 0.7012], ["O", 0.8738, 0.2575, 0.1926], ["O", 0.6884, 0.868, 0.8268], ["Si", 0.6146, 0.8312, 0.1611], ["O", 0.2257, 0.6143, 0.5199], ["O", 0.9721, 0.4431, 0.5455], ["O", 0.0497, 0.9924, 0.5687], ["Si", 0.5836, 0.3765, 0.7794], ["O", 0.3812, 0.9213, 0.2982], ["O", 0.5548, 0.1594, 0.2543], ["Si", 0.6477, 0.0713, 0.2193], ["O", 0.4722, 0.9033, 0.8946]]}, "structure_after_r2scan": {"lattice_angstrom": [[11.863, -0.11, 0.15], [-0.11, 12.137, 0.066], [0.15, 0.066, 11.86]], "sites_fractional": [["O", 0.9484, 0.7245, 0.2466], ["Al", 0.9951, 0.0109, 0.9558], ["O", 0.4095, 0.1497, 0.9391], ["O", 0.7409, 0.1101, 0.127], ["Si", 0.7103, 0.3174, 0.9627], ["O", 0.8425, 0.842, 0.4052], ["Si", 0.5723, 0.9392, 0.8115], ["O", 0.486, 0.7812, 0.1438], ["Si", 0.3312, 0.4678, 0.044], ["O", 0.7058, 0.3662, 0.8333], ["O", 0.8222, 0.7237, 0.8994], ["Si", 0.6876, 0.5044, 0.3489], ["O", 0.2013, 0.1264, 0.6372], ["Si", 0.358, 0.9933, 0.4099], ["O", 0.8545, 0.0811, 0.6783], ["O", 0.46, 0.0071, 0.4922], ["Si", 0.7376, 0.6944, 0.0012], ["Si", 0.2035, 0.0293, 0.0911], ["O", 0.2787, 0.9948, 0.8343], ["Si", 0.1643, 0.6665, 0.6333], ["O", 0.5176, 0.2839, 0.4604], ["O", 0.9589, 0.1098, 0.0537], ["O", 0.2437, 0.9494, 0.4713], ["O", 0.593, 0.5139, 0.2467], ["O", 0.147, 0.7988, 0.6038], ["Si", 0.5737, 0.9802, 0.561], ["O", 0.8949, 0.8579, 0.7277], ["O", 0.8175, 0.5731, 0.6029], ["Si", 0.8214, 0.8498, 0.8429], ["O", 0.5961, 0.0691, 0.8346], ["O", 0.6298, 0.6215, 0.7269], ["Si", 0.5513, 0.6037, 0.8367], ["O", 0.3327, 0.3438, 0.9975], ["O", 0.6262, 0.6182, 0.9605], ["O", 0.399, 0.35, 0.2789], ["O", 0.1956, 0.2611, 0.2573], ["O", 0.6014, 0.4172, 0.6497], ["Al", 0.1895, 0.0945, 0.7816], ["Si", 0.125, 0.8904, 0.5105], ["O", 0.6038, 0.2322, 0.9765], ["O", 0.2192, 0.2181, 0.8484], ["Si", 0.2957, 0.2223, 0.9555], ["Si", 0.9356, 0.3197, 0.5141], ["O", 0.2232, 0.4314, 0.3948], ["Al", 0.4661, 0.2289, 0.343], ["Al", 0.7661, 0.1563, 0.6056], ["Si", 0.5303, 0.1736, 0.8821], ["O", 0.0587, 0.847, 0.4032], ["O", 0.9272, 0.4769, 0.2221], ["O", 0.6442, 0.0928, 0.5698], ["O", 0.6907, 0.4077, 0.0558], ["Al", 0.6791, 0.5464, 0.6136], ["O", 0.6196, 0.5102, 0.4718], ["O", 0.6963, 0.8067, 0.0597], ["Si", 0.2043, 0.1402, 0.3113], ["Al", 0.5148, 0.4046, 0.528], ["O", 0.325, 0.9574, 0.0616], ["O", 0.7669, 0.6116, 0.1046], ["O", 0.8757, 0.9331, 0.9309], ["Al", 0.4441, 0.4974, 0.2474], ["Al", 0.3018, 0.6662, 0.8684], ["O", 0.9474, 0.3111, 0.3783], ["Si", 0.9466, 0.5727, 0.5628], ["Si", 0.333, 0.9083, 0.9166], ["O", 0.5342, 0.9279, 0.6819], ["O", 0.3818, 0.5733, 0.3514], ["O", 0.5157, 0.2622, 0.7785], ["O", 0.387, 0.4666, 0.5448], ["O", 0.2814, 0.5565, 0.9644], ["O", 0.5151, 0.4722, 0.8492], ["O", 0.0481, 0.0397, 0.8111], ["O", 0.186, 0.0386, 0.2276], ["Si", 0.101, 0.1284, 0.5525], ["Al", 0.6199, 0.5217, 0.0903], ["O", 0.2734, 0.7922, 0.9297], ["O", 0.9634, 0.6571, 0.4559], ["O", 0.039, 0.6128, 0.652], ["O", 0.1133, 0.9623, 0.0246], ["O", 0.2636, 0.4613, 0.1702], ["Si", 0.9515, 0.7646, 0.3752], ["O", 0.6623, 0.8055, 0.2828], ["Al", 0.8683, 0.6066, 0.2216], ["Al", 0.4206, 0.9072, 0.1626], ["O", 0.2309, 0.1556, 0.0581], ["Si", 0.3048, 0.5257, 0.458], ["O", 0.5734, 0.9649, 0.158], ["Si", 0.8773, 0.3639, 0.2758], ["O", 0.7487, 0.3879, 0.328], ["O", 0.6426, 0.8867, 0.4916], ["O", 0.771, 0.6055, 0.3351], ["O", 0.4468, 0.6786, 0.8433], ["Si", 0.8543, 0.1815, 0.087], ["O", 0.2349, 0.6512, 0.7425], ["O", 0.3371, 0.128, 0.3617], ["Si", 0.2591, 0.3764, 0.2773], ["O", 0.8249, 0.2527, 0.9749], ["O", 0.4594, 0.5031, 0.0953], ["O", 0.1227, 0.1269, 0.418], ["O", 0.8095, 0.284, 0.5582], ["Si", 0.7193, 0.8846, 0.3773], ["O", 0.0185, 0.2295, 0.5717], ["O", 0.7151, 0.0084, 0.3207], ["Al", 0.9543, 0.988, 0.7059], ["O", 0.8765, 0.2657, 0.1872], ["O", 0.6857, 0.8714, 0.8292], ["Si", 0.6107, 0.8299, 0.162], ["O", 0.226, 0.6144, 0.5202], ["O", 0.9747, 0.4439, 0.5406], ["O", 0.0479, 0.9937, 0.5733], ["Si", 0.5821, 0.3786, 0.7802], ["O", 0.3829, 0.9268, 0.2989], ["O", 0.5553, 0.1535, 0.2588], ["Si", 0.649, 0.069, 0.219], ["O", 0.4701, 0.9041, 0.8994]]}, "notes_on_the_results": {"known_limit": "Against 12 measured cases on GaN and SiC, ten of this method's conduction edges were within about 0.8 eV, as often high as low. MgO's was about 3 eV too low, and that of an oxide of Al and Ti 1.5 eV too high. So a change in the barrier for electrons between insulators was no better than predicting none. "}, "run_times": ["r²SCAN and HSE06 on the channel's crystal in our DFT code (4 atoms): 11 s on 16 vCPUs (Intel Xeon).", "melt, quench and vibrations of the glass with PET-MAD, 6 runs (114 atoms): 998 to 3,211 s each on 4 vCPUs (AMD EPYC, Intel Xeon).", "r²SCAN relaxation of the glass in our DFT code, 6 runs (114 atoms): 89 to 119 s each on 16 vCPUs (AMD EPYC).", "levels of the glass in our DFT code, once with HSE06 and twice with dielectric-dependent PBE0, 6 runs (114 atoms): 182 to 553 s each on 16 vCPUs (AMD EPYC).", "melt and quench of the insulator on the channel with PET-MAD, 10 runs (291 atoms): 747 to 2,075 s each on 16 vCPUs (AMD EPYC, Intel Xeon).", "r²SCAN relaxation of the stack in our DFT code, 10 runs (381 atoms): 231 to 730 s each on 16 vCPUs (AMD EPYC)."]}